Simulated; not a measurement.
{"formula": "LaMg4Rh", "space_group": "Pmma", "property": "surface energy and work function", "of": {"face": "(1 0 1)", "terminations": ["Mg, with La at 0.96 Å beneath it as cut", "La, with Mg at 0.23 Å beneath it as cut"]}, "method": {"name": "r²SCAN on a slab", "program": "dft", "known_error": "In our r²SCAN tests, work functions were 0.2 eV too low on average and up to 0.7 (37 faces of 16 crystals), and five elements' mean surface energies within 21% of measurement; compounds' are untested."}, "notes": ["The surface stress is rough: in our test on one face of a metal, it went from 0.8 to 1.9 N/m with the mesh and the thickness.", "The cut breaks 15.9 La–Mg (3.57 to 3.64 Å), 13.9 Mg–Mg (3.08 to 3.25 Å) and 2.0 Mg–Rh (2.70 Å) bonds per nm², for the two new faces together.", "The slab's two sides differ, so its energy and stress are their means, and any pair of numbers is in the order of the terminations.", "The slab is bare and stoichiometric. A learned potential (PET-OMat) chose its cut and starting positions, from which r²SCAN relaxed it, with its middle held. A reconstruction may have been missed, and no other thickness was tried."], "structure": {"cell": {"a": 8.388, "b": 4.491, "c": 7.439}, "sites": [["La", "2e", 0.25, 0, 0.4221], ["Mg", "2a", 0, 0, 0], ["Mg", "2f", 0.25, 0.5, 0.0365], ["Mg", "4j", 0.061, 0.5, 0.7071], ["Rh", "2e", 0.25, 0, 0.7719]], "relaxed_in": "r²SCAN", "starting_structure": "a calculated one from the Alexandria database", "slab": {"atoms": 24, "thickness_A": 11.1, "surface_cell": {"a": 4.49, "b": 11.21, "gamma": 90.0}}}, "values": {"mean_surface_energy_J_per_m2": 0.89, "work_function_eV": [3.32, 3.03], "mean_tensile_surface_stress_averaged_over_directions_N_per_m": 0.5, "outer_atoms_move_out_from_slab_middle_A": [{"Mg": -0.06}, {"La": -0.1}]}, "ground_state": {"method": "r²SCAN", "program": "dft", "energy_above_hull_meV_per_atom": 0, "magnetic_order": "none"}, "notes_on_the_results": {"notes": ["Another cut of this face gives 0.89 J/m²."]}, "run_times": {"this_property": ["The learned potential PET-OMat, first guess at the structure, which DFT may not use (12 atoms): 13 s on 4 vCPUs (AMD EPYC).", "The learned potential PET-OMat, screening and relaxations of candidate slabs, 3 runs (at most 112 atoms): from 60 s (1 face) to 3.8 min (12 faces) on 16 vCPUs (AMD EPYC), summing to 5.9 min.", "r²SCAN relaxation in a fixed cell, 8 runs (cell with vacuum): from 34 s (24 atoms, 45 k-points, 5 steps) to 3.7 min (48 atoms, 20 k-points, 6 steps) on 16 vCPUs (Intel Xeon), summing to 16 min.", "r²SCAN single point, 14 runs: from 32 s (12 atoms, 832 k-points) to 4.1 min (48 atoms, 52 k-points, cell with vacuum) on 16 vCPUs (Intel Xeon), summing to 17 min.", "Together these used 10 vCPU-hours.", "These runs were for 8 cuts of its faces together."]}}